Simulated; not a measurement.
{"formula": "RbIn2SnBr5", "space_group": "Cmc2_1", "property": "Mössbauer parameters", "of": {"nucleus": "119Sn"}, "method": {"name": "r²SCAN+rVV10", "program": "dft", "known_error": "In our tests its isomer shifts missed 27 measured ones by 0.12 mm/s on average, and its splittings were typically a quarter off, and too large for tin(II)."}, "notes": ["The parameters are for atoms at rest. Velocities are for the γ ray of 23.87 keV. The splitting has the sign of eQVzz, for the excited level's tabulated quadrupole moment Q of −132 mb (Stone, IAEA, INDC(NDS)-0833, 2021).", "The isomer shift is against CaSnO₃ or SnO₂, from the density at the nucleus by a straight line that is fitted to the measured shifts of 27 sites. How well it ranks similar crystals hasn't been tested.", "Spin–orbit coupling is left out, which can move the gradients at and beside In and Sn. In our tests it moved some heavy elements' by next to nothing, and Bi's in Bi₂Se₃ by over half.", "Where the asymmetry is near 1, the signs and Vzz's axis say little.", "The remaining notes are on the crystal's structure and ground state.", "The gap of a halide in r²SCAN+rVV10 is typically 25 to 35% too narrow, by our tests."], "values": {"sites": {"Sn": {"isomer_shift_mm_per_s": 4.2, "quadrupole_splitting_mm_per_s": -0.16, "Vzz_1e21_V_per_m2": 1.68, "asymmetry": 0.92, "Vzz_axis": "at 89° to its shortest bond (to Br)"}}}, "structure": {"cell": {"a": 4.358, "b": 19.054, "c": 16.622}, "sites": [["Rb", "4a", 0, 0.0628, 0], ["In", "4a", 0, 0.3506, 0.1696], ["In", "4a", 0, 0.4472, 0.7762], ["Sn", "4a", 0, 0.2441, 0.3843], ["Br", "4a", 0, 0.0319, 0.6652], ["Br", "4a", 0, 0.0954, 0.4116], ["Br", "4a", 0, 0.239, 0.0049], ["Br", "4a", 0, 0.2643, 0.7579], ["Br", "4a", 0, 0.4051, 0.3538]], "relaxed_in": "r²SCAN+rVV10", "starting_structure": "a calculated one from the Alexandria database"}, "ground_state": {"method": "r²SCAN+rVV10", "program": "dft", "energy_above_hull_meV_per_atom": 117, "magnetic_order": "none"}, "notes_on_the_results": {"notes": ["By Löwdin's projections, Sn's valence shell holds 1.96 s and 1.44 p electrons, of which the p orbital along the axis of Vzz holds 0.47 electrons, and the two across it 0.49 each on average. These counts move charge from anions to cations, so they compare only between sites with like neighbours, and to about 0.03 electron. In our tests an imbalance of under 0.2 electron followed the gradient poorly. In a few test crystals an s electron was worth about +3.6 mm/s of shift, and a p electron −0.4."]}, "run_times": {"this_property": ["r²SCAN+rVV10 single point with electric field gradients (18 atoms, 80 k-points): 11 s on 16 vCPUs (AMD EPYC).", "r²SCAN+rVV10 single point (18 atoms, 80 k-points): 19 s on 16 vCPUs (AMD EPYC).", "Together these used 8.0 vCPU-minutes."]}}